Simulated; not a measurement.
{"formula": "K2TiSe3", "space_group": "C2/c", "property": "relaxed structure and formation energy", "method": {"name": "r²SCAN+rVV10", "program": "dft"}, "notes": ["A learned potential took the relaxation's first steps, and DFT finished it. No distortion of lower symmetry was looked for, except any that an order of spins or orbitals brings, so the crystal may be unstable against one.", "The hull is built from a list of measured and predicted phases of these elements, in the same method. Most of those were relaxed by a learned potential and then loosely by DFT, which in a few left the potential's cell as it was.", "In our tests the cohesive energies of 22 transition metals missed by 0.4 eV per atom on average, and a compound carries its elements' errors in proportion.", "A label such as Se1 counts that element's sites, in the structure's order.", "The formation energy is relative to bcc K, ω-Ti (lower in r²SCAN+rVV10 than its usual form) and trigonal Se.", "Our list of phases has no other structure of this formula, so none was compared.", "The gap in r²SCAN+rVV10 is typically 20 to 30% too narrow, by our tests."], "values": {"formation_energy_eV_per_atom": -1.446, "energy_above_hull_meV_per_atom": 0, "cohesive_energy_eV_per_atom": 3.92, "band_gap_eV": 1.16, "gap_is_direct": false, "least_direct_gap_eV": 1.19, "density_g_per_cm3": 3.43, "volume_Å3_per_atom": 29.28, "magnetic_order": "none", "dimensions_of_bonding": 3, "is_polar": false, "nearest_neighbours_Å": {"Ti–Se": 2.33, "K–Se": 3.24}, "neighbours": {"K": "6 Se at 3.24 to 3.49 Å", "Ti": "5 Se (1 at 2.33, 2 at 2.48 and 2 at 2.58 Å) [TiSe₅ square pyramid]", "Se1": "1 Ti at 2.33 Å and 4 K (2 at 3.31 and 2 at 3.49 Å)", "Se2": "2 Ti at 2.48 and 2.58 Å (95° apart) and 4 K at 3.24 to 3.37 Å"}, "shortest_distances_of_other_pairs_Å": {"Ti–Ti": 3.72, "K–K": 3.86}, "lowest_mixture_of_other_formulas": [{"formula": "K4TiSe4", "space_group": "C2/c", "share_of_atoms": 0.75, "formation_energy_eV_per_atom": -1.466, "structure_is_from": "our own calculations"}, {"formula": "TiSe2", "space_group": "P-3m1", "share_of_atoms": 0.25, "formation_energy_eV_per_atom": -1.304, "structure_is_from": "the Materials Project"}], "energy_above_that_mixture_meV_per_atom": -21}, "structure": {"cell": {"a": 11.978, "b": 8.61, "c": 6.844, "beta": 95.26}, "sites": [["K", "8f", 0.1569, 0.1683, 0.2047], ["Ti", "4e", 0, 0.5848, 0.25], ["Se", "4e", 0, 0.8558, 0.25], ["Se", "8f", 0.1422, 0.4754, 0.4994]], "relaxed_in": "r²SCAN+rVV10", "before_relaxation": {"source": "a calculated one, made by putting other elements into a structure from the Materials Project or the Crystallography Open Database and relaxing it with the learned potential PET-OMat", "space_group": "C2/c", "cell": {"a": 12.36, "b": 8.798, "c": 6.862, "beta": 92.33}, "sites": [["K", "8f", 0.158, 0.1664, 0.2249], ["Ti", "4e", 0, 0.5853, 0.25], ["Se", "4e", 0, 0.8522, 0.25], ["Se", "8f", 0.1397, 0.488, 0.499]]}}, "notes_on_the_results": {"notes": ["Through its 5 Se, Ti shares edges with 2 Ti. That count leaves out K.", "No moments survive from a start with parallel spins.", "The band gap is indirect, from Γ to the zone-boundary point k = (1, 0, 0). The least direct gap lies at the zone-boundary point k = (1, 0, 0). Here k is in the reciprocal axes of the conventional cell."], "on_the_method": {"known_error": "On compounds with a large volume per atom in our tests, it missed measured formation enthalpies by 0.06 eV per atom and volumes by 1.7% on average. Its competing phases and elements may have used any of our builds. Put on one zero, their energies agreed within 0.13 meV per atom in nine of ten, but about one magnetic run in fifty ended in another state."}}, "run_times": {"relaxation_and_ground_state": ["The learned potential PET-MAD, first guess at the structure, which DFT may not use (12 atoms): 13 s on 4 vCPUs (AMD EPYC).", "r²SCAN+rVV10 single point (12 atoms, 30 k-points, spin-polarised): 29 s on 4 vCPUs (Intel Xeon).", "r²SCAN+rVV10 single point (12 atoms, 147 k-points): 6 s on 16 vCPUs (AMD EPYC).", "r²SCAN+rVV10 relaxation (12 atoms, 30 k-points, 6 steps): 6 s on 16 vCPUs (AMD EPYC).", "r²SCAN+rVV10 single point with band energies, 2 runs (12 atoms, 30 k-points): 6 s (bands at 29 k-points) and 28 s (bands at 77 k-points) on 16 vCPUs.", "r²SCAN+rVV10 single point with band energies (12 atoms, 30 k-points, bands at 8 k-points): 24 s on 4 vCPUs (Intel Xeon).", "Together these used 17 vCPU-minutes."]}}